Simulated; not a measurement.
{"formula": "CuSiO3·H2O", "space_group": "R-3", "property": "the elastic constants, and the bulk, shear and Young's moduli", "method": {"name": "small strains, starting from the crystal as relaxed in revPBE", "program": "our DFT code", "run_in": "revPBE", "as_run": ["Our DFT code strained the relaxed crystal, in revPBE."], "in_general": "The cell is strained slightly along each independent direction, its atoms are relaxed, and the elastic constants are read from the stresses, in the ground state's own method and magnetic order. The moduli are Hill's means for a dense polycrystal at 0 K. They say how a perfect crystal gives at first, and nothing of when it yields or breaks. Our DFT code, VASP or ABINIT gives the forces and stresses, and our own scripts fit the constants to them. Outside our DFT code they also relax the atoms, and they correct VASP's stress for its cutoff."}, "notes": ["Our DFT code strained the relaxed crystal, in revPBE."], "structure": {"cell": {"a": 14.902, "c": 7.932}, "sites": [["Cu", "18f", 0.0064, 0.407, 0.4371], ["H", "18f", 0.0273, 0.1483, 0.9578], ["H", "18f", 0.0572, 0.891, 0.1919], ["Si", "18f", 0.0416, 0.8245, 0.5413], ["O", "18f", 0.0181, 0.7195, 0.4362], ["O", "18f", 0.0436, 0.867, 0.0748], ["O", "18f", 0.0644, 0.5593, 0.3809], ["O", "18f", 0.0711, 0.1804, 0.42]], "relaxed_in": "revPBE", "starting_structure": "a measured one from the Crystallography Open Database"}, "values": {"bulk_modulus_in_GPa": 82, "shear_modulus_in_GPa": 37, "Young's_modulus_in_GPa": 97}, "notes_on_the_results": {"notes": ["Elastic constants in GPa (atoms relaxed under strains of about 1%, x along a and y in the plane of a and b): C₁₁ = 131, C₁₂ = 59.0, C₁₃ = 52.4, C₃₃ = 145, C₄₄ = 37.0, C₁₄ = 7.6, C₁₅ = 5.2.", "A polycrystal, by Hill's mean: bulk modulus 81.6 GPa, shear modulus 37.1 GPa, Young's modulus 96.6 GPa, Poisson's ratio 0.30."]}, "run_times": {"this_calculation": ["Our DFT code, revPBE relaxation in a fixed cell for the elastic constants, 5 runs (96 atoms, 54 k-points, spin-polarised): from 81 s (1 step) to 9.6 min (6 steps) on 16 vCPUs, summing to 22 min.", "Our DFT code, revPBE single point for the elastic constants (96 atoms, 54 k-points, spin-polarised): 42 s on 16 vCPUs (Intel Xeon).", "Together these used 6.0 vCPU-hours."]}}